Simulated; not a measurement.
{"formula": "NaPbIn2Br6", "space_group": "R3", "property": "electric field gradients and quadrupole couplings", "method": {"name": "r²SCAN+rVV10", "program": "dft", "known_error": "In our tests on 74 crystals, none a known magnet or with a U, 83 quadrupole couplings lay typically 10% from the measured ones, but small ones can be far off, and in four salts with nearly degenerate d orbitals Fe's Mössbauer splittings were mostly 1.6 to 3 times too large."}, "notes": ["The gradients are for atoms at rest. Vzz is the tensor's principal value of largest size. A coupling is the size of eQVzz/h, for the isotope's tabulated quadrupole moment Q (Stone, IAEA, INDC(NDS)-0833, 2021). A site's number counts its element's sites in the structure's order.", "Spin–orbit coupling is left out, which can move the gradients at and beside Pb and In. In our tests it moved some heavy elements' by next to nothing, and Bi's in Bi₂Se₃ by over half.", "We haven't compared a gradient at Pb with measurement, so the known error doesn't cover it.", "The remaining notes are on the crystal's structure and ground state.", "A non-collinear magnetic order, of which none was calculated, may be lower.", "The ground state's two gaps alone don't show whether spin–orbit coupling has inverted the bands.", "Without spin–orbit coupling, the gap in r²SCAN+rVV10 of a compound of Pb, Bi or Po can be far wider than the real one, as it is in PbTe and Bi₂Te₃.", "r²SCAN+rVV10 can choose the wrong magnetic order, or give one to a crystal that really has none."], "caution": "The crystal's structure or ground state is in some doubt; see the notes after the results.", "structure": {"cell": {"a": 7.504, "c": 20.864}, "sites": [["Na", "3a", 0, 0, 0], ["Pb", "3a", 0, 0, 0.4911], ["In", "3a", 0, 0, 0.1914], ["In", "3a", 0, 0, 0.6807], ["Br", "9b", 0.0328, 0.3145, 0.5921], ["Br", "9b", 0.0153, 0.6763, 0.7519]], "relaxed_in": "r²SCAN+rVV10", "starting_structure": "a calculated one from the Alexandria database"}, "values": {"sites": {"Na": {"Vzz_1e21_V_per_m2": 0.073, "asymmetry": 0.31, "isotope": "23Na", "quadrupole_coupling_size_MHz": 0.184, "highest_NQR_line_MHz": 0.093}, "Pb": {"Vzz_1e21_V_per_m2": -1.07, "asymmetry": 0.76}, "In1": {"Vzz_1e21_V_per_m2": 1.28, "asymmetry": 0.41, "isotope": "115In", "quadrupole_coupling_size_MHz": 23.8, "highest_NQR_line_MHz": 3.92}, "In2": {"Vzz_1e21_V_per_m2": 0.32, "asymmetry": 0.65, "isotope": "115In", "quadrupole_coupling_size_MHz": 5.94, "highest_NQR_line_MHz": 0.955}, "Br1": {"Vzz_1e21_V_per_m2": -13.0, "asymmetry": 0.56, "isotope": "79Br", "quadrupole_coupling_size_MHz": 97.3, "highest_NQR_line_MHz": 51.1}, "Br2": {"Vzz_1e21_V_per_m2": 18.6, "asymmetry": 0.72, "isotope": "79Br", "quadrupole_coupling_size_MHz": 139, "highest_NQR_line_MHz": 75.0}}}, "ground_state": {"method": "r²SCAN+rVV10", "program": "dft", "energy_above_hull_meV_per_atom": 106, "magnetic_order": "antiferromagnetic"}, "notes_on_the_results": {"notes": ["By Löwdin's projections, Br1's p orbital along the axis of Vzz holds 1.89 electrons, and the two across it 1.76 each on average; Br2's p orbital along the axis of Vzz holds 1.67 electrons, and the two across it 1.87 each on average. These counts move charge from anions to cations, so they compare only between sites with like neighbours, and to about 0.03 electron. In our tests an imbalance of under 0.2 electron followed the gradient poorly.", "The gradients are those of the magnetic state, whose order, uneven filling of the orbitals or slight distortion can give a site a gradient or an asymmetry that the structure's symmetry forbids. Where it makes a site's atoms differ, the largest is given. Vzz runs from −13.0 to −12.2 at Br1 and from +17.3 to +18.6 at Br2. An NQR line leaves out the hyperfine field of that order, which would split it.", "The remaining notes are on the crystal's structure and ground state.", "In its magnetic order, a distortion strains the crystal by up to 0.6% and shifts atoms by up to 0.03 Å, which is averaged out in the structure that is given."]}, "run_times": {"this_property": ["r²SCAN+rVV10 single point with electric field gradients (20 atoms, 200 k-points, spin-polarised): 99 s on 16 vCPUs (AMD EPYC).", "r²SCAN+rVV10 single point (20 atoms, 200 k-points, spin-polarised): 2.0 min on 16 vCPUs (AMD EPYC).", "Together these used 59 vCPU-minutes."]}}